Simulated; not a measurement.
{"material": "amorphous Sc₀.₅Si₀.₅O₁.₅N₀.₁₇ on GaN", "family": "amorphous insulators on GaN and silicon carbide", "design": {"channel": "GaN", "host": "Sc", "guest": "Si", "share": 0.5, "nitrogen": 0.1}, "what": "one cell of amorphous Sc₀.₅Si₀.₅O₁.₅N₀.₁₇", "formula": "Sc21N7O63Si21", "method": "Quenched from the melt with the learned potential PET-MAD, which also gave the vibrations, and relaxed with its cell in r²SCAN (our DFT code). The gap with vibrations is from one snapshot, so its difference from the gap at rest is noisy. A gap is at Γ. It passes over one filled level for every 20 anions, and up to as many empty ones that are spread over fewer than ten atoms. The optical permittivity is from r²SCAN in VASP.", "check_against_measurements": {"summary": "Barriers for holes were compared with 18 photoemission values from three groups, mostly of simple oxides on GaN. A change of insulator within one group's values was 0.63 eV off, against 1.03 eV for predicting no change, but among the metal oxides alone it was hardly better than predicting no change. Barriers for electrons failed the same check (1.6 eV off, no better than no change), and oxynitrides, the interface's own dipole and the other properties are unchecked.", "properties": {"barrier for holes": {"bar": "missed, with an error in a change of 0.63 eV, where 0.5 was allowed and predicting no change gives 1.03", "least_change_taken_as_resolved": "0.65 eV"}}, "failed": {"barrier for electrons": "an error in a change of 1.63 eV, against a bar of 0.50 and 1.60 for predicting no change"}}, "known_limit": "Against 12 measured cases on GaN and SiC, ten of this method's conduction edges were within about 0.8 eV, as often high as low. MgO's was about 3 eV too low, and that of an oxide of Al and Ti 1.5 eV too high. So a change in the barrier for electrons between insulators was no better than predicting none.", "caveats": ["By our own rule, a cell is partly crystallised if its cations' strongest Bragg peak is over half a perfect crystal's. Glassy ones have 0.15 to 0.4 of it, and some lie between.", "The hybrid's gaps of these glasses can miss those of real films by about 2 eV either way. Silica's is 9.9 eV against a measured 8.9 (Afanas'ev and Stesmans, 2000), and MgO's barriers on GaN are 2.3 eV for holes and 0.1 for electrons, against a measured 1.2 and 2.8 (Supardan and colleagues, 2019)."], "quench_ps": 13.8, "partly_crystallised": false, "density_g_cm3": 2.891, "optical_permittivity_zz": 3.099, "gap_ev": {"r2scan": 4.464, "hse06": 5.663, "dielectric_dependent_pbe0": 7.135, "dielectric_dependent_pbe0_with_vibrations": 6.932}, "cations": {"Sc": {"anions_around": 5.619, "median_bond_angstrom": 2.106}, "Si": {"anions_around": 4.0, "median_bond_angstrom": 1.639}}, "largest_force_left_ev_angstrom": 0.025, "structure_from_learned_potential": {"lattice_angstrom": [[11.532, 0.0, 0.0], [0.0, 11.532, 0.0], [0.0, 0.0, 11.532]], "sites_fractional": [["Sc", 0.548, 0.0461, 0.6734], ["O", 0.3642, 0.6347, 0.6027], ["Si", 0.8234, 0.5856, 0.4349], ["O", 0.8794, 0.0401, 0.3399], ["Si", 0.7281, 0.7267, 0.2181], ["Sc", 0.0195, 0.0729, 0.4486], ["Sc", 0.4024, 0.7191, 0.2823], ["O", 0.2663, 0.1545, 0.9019], ["O", 0.5291, 0.8839, 0.7202], ["N", 0.2249, 0.7559, 0.3551], ["O", 0.6396, 0.3385, 0.8146], ["Si", 0.4039, 0.9557, 0.457], ["Si", 0.6999, 0.2109, 0.8287], ["O", 0.7945, 0.6677, 0.3261], ["O", 0.1465, 0.9636, 0.8983], ["O", 0.8267, 0.2397, 0.8902], ["O", 0.6477, 0.6375, 0.7524], ["Si", 0.336, 0.2258, 0.7996], ["O", 0.643, 0.0507, 0.3167], ["Sc", 0.8559, 0.3216, 0.5455], ["O", 0.0161, 0.5874, 0.1961], ["O", 0.1815, 0.1584, 0.4988], ["Sc", 0.4917, 0.7382, 0.7685], ["Sc", 0.1666, 0.9155, 0.269], ["O", 0.9217, 0.1373, 0.5843], ["O", 0.4097, 0.8637, 0.1631], ["O", 0.3948, 0.5582, 0.3775], ["O", 0.3065, 0.2651, 0.3443], ["O", 0.7804, 0.8243, 0.8598], ["O", 0.7507, 0.8675, 0.219], ["Si", 0.2429, 0.145, 0.3711], ["Si", 0.3357, 0.5308, 0.5046], ["O", 0.2039, 0.0491, 0.0971], ["O", 0.3741, 0.6405, 0.1117], ["O", 0.7941, 0.5417, 0.9138], ["Sc", 0.5786, 0.9127, 0.2532], ["Sc", 0.7104, 0.6927, 0.9354], ["O", 0.5982, 0.5573, 0.0324], ["Si", 0.1986, 0.8225, 0.487], ["O", 0.2291, 0.2799, 0.7194], ["N", 0.7721, 0.2267, 0.4164], ["O", 0.6141, 0.3515, 0.2816], ["Si", 0.2506, 0.6751, 0.6822], ["Sc", 0.8597, 0.2432, 0.0677], ["O", 0.8287, 0.4781, 0.6735], ["O", 0.0095, 0.8136, 0.8114], ["Sc", 0.8842, 0.9787, 0.1698], ["Sc", 0.0882, 0.4443, 0.1149], ["Si", 0.4823, 0.6335, 0.0193], ["Si", 0.7594, 0.6069, 0.6706], ["O", 0.8253, 0.3484, 0.2078], ["Sc", 0.189, 0.4184, 0.8292], ["N", 0.1229, 0.1063, 0.293], ["O", 0.8709, 0.6936, 0.6975], ["Si", 0.0554, 0.8639, 0.9328], ["Si", 0.8139, 0.0563, 0.6326], ["Sc", 0.9704, 0.7311, 0.1175], ["O", 0.1771, 0.507, 0.9795], ["Sc", 0.7844, 0.4936, 0.0822], ["O", 0.1453, 0.2803, 0.1198], ["O", 0.5746, 0.9661, 0.0682], ["O", 0.9633, 0.6037, 0.4671], ["O", 0.5445, 0.1765, 0.1337], ["O", 0.3115, 0.8889, 0.5409], ["N", 0.7992, 0.4445, 0.4207], ["O", 0.1218, 0.7571, 0.0039], ["O", 0.4314, 0.1504, 0.7396], ["O", 0.9494, 0.8936, 0.0185], ["N", 0.7948, 0.675, 0.099], ["O", 0.982, 0.1242, 0.1094], ["O", 0.4204, 0.5666, 0.9078], ["O", 0.663, 0.3472, 0.0516], ["O", 0.0282, 0.3696, 0.5502], ["O", 0.5866, 0.7231, 0.2321], ["Si", 0.5698, 0.3142, 0.1537], ["O", 0.9328, 0.4014, 0.0228], ["O", 0.6179, 0.1339, 0.9184], ["Si", 0.7521, 0.0842, 0.3954], ["Si", 0.2492, 0.0321, 0.9625], ["O", 0.3739, 0.345, 0.8657], ["O", 0.2, 0.4816, 0.2496], ["O", 0.3671, 0.956, 0.9592], ["Si", 0.8775, 0.8214, 0.7619], ["O", 0.1915, 0.5241, 0.4922], ["O", 0.0145, 0.8597, 0.2257], ["O", 0.1816, 0.5603, 0.7253], ["O", 0.4705, 0.8551, 0.3836], ["O", 0.7597, 0.0954, 0.0954], ["O", 0.8708, 0.9362, 0.682], ["O", 0.3208, 0.0246, 0.3588], ["Sc", 0.526, 0.4099, 0.925], ["Sc", 0.258, 0.6527, 0.9606], ["O", 0.1584, 0.742, 0.598], ["O", 0.362, 0.4026, 0.5483], ["Si", 0.1135, 0.1505, 0.1531], ["N", 0.5166, 0.7663, 0.9618], ["Sc", 0.1116, 0.6011, 0.3471], ["O", 0.4825, 0.0472, 0.5186], ["Sc", 0.8717, 0.409, 0.8456], ["Sc", 0.0243, 0.5251, 0.6234], ["Si", 0.4621, 0.884, 0.033], ["Sc", 0.2042, 0.3237, 0.5518], ["N", 0.7154, 0.1317, 0.7084], ["O", 0.7333, 0.6327, 0.5358], ["O", 0.7401, 0.0127, 0.5184], ["O", 0.3023, 0.7362, 0.7964], ["Sc", 0.3502, 0.4126, 0.2681], ["O", 0.4503, 0.3826, 0.1257], ["O", 0.0268, 0.4214, 0.7813], ["Si", 0.627, 0.0965, 0.0522], ["Si", 0.7515, 0.3421, 0.3304], ["O", 0.1027, 0.9205, 0.4501]]}, "structure_after_r2scan": {"lattice_angstrom": [[10.983, 0.051, 0.72], [0.051, 11.636, 0.277], [0.72, 0.277, 11.918]], "sites_fractional": [["Sc", 0.542, 0.0791, 0.6476], ["O", 0.3535, 0.5951, 0.5941], ["Si", 0.7969, 0.5853, 0.438], ["O", 0.8914, 0.0284, 0.3434], ["Si", 0.7338, 0.7189, 0.2129], ["Sc", 0.0273, 0.0648, 0.4395], ["Sc", 0.4088, 0.7025, 0.3061], ["O", 0.3212, 0.1406, 0.904], ["O", 0.5389, 0.932, 0.7315], ["N", 0.2277, 0.7504, 0.3711], ["O", 0.6444, 0.3454, 0.8368], ["Si", 0.4021, 0.9539, 0.4564], ["Si", 0.6987, 0.2136, 0.8256], ["O", 0.7722, 0.6578, 0.3258], ["O", 0.1593, 0.9766, 0.8934], ["O", 0.8377, 0.2281, 0.8613], ["O", 0.6371, 0.6629, 0.7691], ["Si", 0.3282, 0.2387, 0.8013], ["O", 0.6606, 0.0483, 0.3164], ["Sc", 0.8254, 0.3125, 0.5354], ["O", 0.037, 0.6064, 0.1986], ["O", 0.1817, 0.1596, 0.4876], ["Sc", 0.5034, 0.7898, 0.8011], ["Sc", 0.1985, 0.91, 0.2661], ["O", 0.9262, 0.1451, 0.5682], ["O", 0.3697, 0.8472, 0.1773], ["O", 0.385, 0.5284, 0.3856], ["O", 0.3421, 0.2586, 0.3163], ["O", 0.7659, 0.8357, 0.866], ["O", 0.7722, 0.8555, 0.2166], ["Si", 0.2599, 0.151, 0.3608], ["Si", 0.3037, 0.5038, 0.5089], ["O", 0.2174, 0.0479, 0.0914], ["O", 0.4003, 0.5983, 0.17], ["O", 0.8214, 0.5514, 0.9055], ["Sc", 0.5958, 0.9158, 0.2573], ["Sc", 0.7177, 0.6898, 0.9451], ["O", 0.6096, 0.5437, 0.0288], ["Si", 0.1897, 0.8128, 0.4991], ["O", 0.1888, 0.2573, 0.7676], ["N", 0.7889, 0.2331, 0.3885], ["O", 0.6309, 0.3546, 0.2618], ["Si", 0.2601, 0.6625, 0.6854], ["Sc", 0.8772, 0.2256, 0.0243], ["O", 0.8142, 0.507, 0.677], ["O", 0.0055, 0.8497, 0.8001], ["Sc", 0.9035, 0.9792, 0.1727], ["Sc", 0.0737, 0.437, 0.1492], ["Si", 0.4821, 0.6171, 0.0482], ["Si", 0.7495, 0.6362, 0.6726], ["O", 0.8696, 0.3974, 0.2076], ["Sc", 0.1318, 0.4064, 0.8643], ["N", 0.1423, 0.1091, 0.2883], ["O", 0.8634, 0.725, 0.6872], ["Si", 0.0567, 0.8762, 0.917], ["Si", 0.8069, 0.0739, 0.627], ["Sc", 0.9884, 0.74, 0.1135], ["O", 0.152, 0.5042, 0.9986], ["Sc", 0.8, 0.4875, 0.0669], ["O", 0.1621, 0.2839, 0.1147], ["O", 0.5627, 0.9588, 0.0823], ["O", 0.9424, 0.6024, 0.4554], ["O", 0.5604, 0.1655, 0.1406], ["O", 0.3008, 0.8846, 0.5426], ["N", 0.7644, 0.4458, 0.4293], ["O", 0.1196, 0.7588, 0.9693], ["O", 0.4323, 0.2023, 0.7067], ["O", 0.9511, 0.9008, 0.0183], ["N", 0.8085, 0.6655, 0.0959], ["O", 0.9939, 0.1309, 0.1155], ["O", 0.4056, 0.5621, 0.9531], ["O", 0.7162, 0.3226, 0.0566], ["O", 0.995, 0.3658, 0.5421], ["O", 0.5862, 0.7337, 0.2252], ["Si", 0.5935, 0.3006, 0.1474], ["O", 0.956, 0.3782, 0.9748], ["O", 0.619, 0.1266, 0.9199], ["Si", 0.7614, 0.0914, 0.3898], ["Si", 0.266, 0.0241, 0.96], ["O", 0.3477, 0.3591, 0.8631], ["O", 0.1815, 0.4596, 0.2715], ["O", 0.3735, 0.9268, 0.962], ["Si", 0.8694, 0.8418, 0.76], ["O", 0.1622, 0.5415, 0.4977], ["O", 0.0456, 0.8661, 0.2096], ["O", 0.1891, 0.5699, 0.7788], ["O", 0.4796, 0.8532, 0.387], ["O", 0.7734, 0.0755, 0.0727], ["O", 0.8531, 0.9561, 0.6816], ["O", 0.3327, 0.0224, 0.3557], ["Sc", 0.4935, 0.4077, 0.9335], ["Sc", 0.2408, 0.6331, 0.921], ["O", 0.1564, 0.7288, 0.616], ["O", 0.2905, 0.3742, 0.5589], ["Si", 0.1303, 0.1536, 0.153], ["N", 0.5172, 0.7527, 0.9919], ["Sc", 0.1073, 0.6059, 0.346], ["O", 0.4718, 0.0478, 0.5121], ["Sc", 0.8518, 0.4124, 0.8238], ["Sc", 0.0031, 0.5239, 0.6006], ["Si", 0.4529, 0.8681, 0.0562], ["Sc", 0.1423, 0.2837, 0.603], ["N", 0.7098, 0.1699, 0.6925], ["O", 0.7159, 0.6483, 0.5443], ["O", 0.7269, 0.0411, 0.5238], ["O", 0.3337, 0.7336, 0.77], ["Sc", 0.3541, 0.4203, 0.2556], ["O", 0.4728, 0.3654, 0.107], ["O", 0.0224, 0.4204, 0.7429], ["Si", 0.6334, 0.083, 0.0482], ["Si", 0.7654, 0.3596, 0.3188], ["O", 0.0911, 0.909, 0.4631]]}, "run_times": ["r²SCAN and HSE06 on the channel's crystal in our DFT code (4 atoms): 11 s on 16 vCPUs (Intel Xeon).", "melt, quench and vibrations of the glass with PET-MAD, 6 runs (112 atoms): 2,454 to 2,756 s each on 4 vCPUs (AMD EPYC).", "r²SCAN relaxation of the glass in our DFT code, 6 runs (112 atoms): 258 to 457 s each on 16 vCPUs (Intel Xeon).", "levels of the glass in our DFT code, once with HSE06 and twice with dielectric-dependent PBE0, 6 runs (112 atoms): 338 to 766 s each on 16 vCPUs (Intel Xeon).", "melt and quench of the insulator on the channel with PET-MAD, 10 runs (294 atoms): 1,019 to 3,264 s each on 16 vCPUs (AMD EPYC, Intel Xeon).", "r²SCAN relaxation of the stack in our DFT code, 10 runs (384 atoms): 346 to 936 s each on 16 vCPUs (Intel Xeon)."]}